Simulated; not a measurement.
{"what": "The passage of one Cd atom through monolayer 1H-WSe₂ with one Se vacancy in the upper face.", "series": ["Metals through monolayer 1H-WSe₂ with one Se vacancy in the upper face (the metal changes)", "Cd through openings in monolayer 1H-WSe₂ (the opening changes)", "Cd through sheets with one chalcogen vacancy in the upper face (the sheet changes)"], "method": "Plane-wave PAW DFT in our DFT code, with a smooth cutoff about 450 eV, Gaussian smearing of 0.01 eV, a dipole correction and a search for lower electronic states at each minimum and top. Structures, and every value that names no other method, are from r²SCAN+rVV10 on Γ alone, at its own lattice constant. The values of HSE06+rVV10, rev-vdW-DF2, RPBE are single points at those structures, and not their own minima or saddles. HSE06's rVV10 has our DFT code's own fitted damping. RPBE has no dispersion. Each value under energies includes the change that r²SCAN+rVV10 gave on a Γ-centred 3×3 k-mesh. The periodic cell is neutral, with one guest, and the sheet free-standing, with no substrate, metal film or field. Energies are static, with no zero-point or thermal terms, and with collinear spin and no spin–orbit coupling.", "search": "The learned potential PET-MAD-S 1.6 proposed the structures: it dropped the atom on up to ten spots of each face (or of one, where they're alike) and put it at 16 random places in the sheet, all within 2.5 Å of the defect's middle, and relaxed 8 ways through, of which 2 had their minima relaxed in DFT. The minima and tops given here were then relaxed in r²SCAN+rVV10, with every atom free and the cell fixed, the tops by a climbing elastic band. The atom was also dropped into the widest channel in r²SCAN+rVV10 itself. The path is the lowest over all those hops, which may be joined through copies by symmetry. Hops that looked far lower than the highest weren't climbed. No path was tried on which the atom stays behind in place of one of the sheet's, so a lower route may exist. The landings and the path were chosen on the coarser k-mesh. In choosing the deepest minimum, one more within 0.15 eV of the lowest was also compared on the finer one.", "lab_check": "The barriers are unchecked, as we found no measured one for a metal's passage through a known opening. Against related measurements, mostly on supported sheets or bulk crystals, r²SCAN+rVV10 missed two of our marks. Taking a top under the free atom's energy plus 0.3 eV as passable, it gave 4 of 5 reported outcomes (3 of them inferred with DFT's help), but not the only one that was blocked, Au at bilayer silica. For K on graphene it gave a binding 46% (0.46 eV) stronger, and a height just over 7% lower, than those on graphite, against marks of 25% and 7%. It met our marks on 6 bond lengths in graphene's holes (1.2% off on average; 4 are EXAFS fits of N-doped carbon powders) and on adatoms' sites and magnetism (5 of 6 right, but not Co's site).", "known_errors": "The search can miss a lower path or minimum. A second one, with other random starts and twice the effort, moved 5 of 58 random cases' barriers by over 0.1 eV: one down by 0.4 eV (53%), and four up by 8 to 14%. Another learned potential led DFT to a barrier over 0.1 eV lower in 2 of 27 (by 4 to 5%), and to such a deeper minimum in 1 of 28 (by 7% of its binding). Cells about twice as large moved 10 barriers by 0.05 eV on average (1.5% of their mean, but 45% of the smallest), and their binding energies by up to 7%, though the cases that depend most on the k-mesh weren't among them. In 4 cases VASP, on the same structures, differed by up to 0.02 eV in the barrier (at most 8%) and up to 0.13 eV in the binding energy (29% of that one).", "definitions": "A minimum counts if the guest has pulled none of the sheet's atoms from its place and lies within 3.3 Å of the defect's axis, or else only where no other was found. A landing is the lowest such one that an atom dropped from that side relaxed into, which can lie within the sheet, or at which the proposed paths stopped at over 2.2 Å from the middle on that side, if the way from there has the same top. A barrier is the path's top over that landing, so it leaves out the energy to get away again afterwards. The binding energy is the free atom's and the empty sheet's, less that of the deepest minimum that counts, which needn't lie on the path. A height is over the sheet's middle plane, as that lies about the atom. The solid metal is hcp Cd.", "empty_sheet": {"cell": "W27Se53", "unstrained_lattice_constant_A": 3.299, "faces_are_alike": false, "widest_straight_channel_radius_to_the_nuclei_A": 1.81, "cell_moment_muB": {"r²SCAN+rVV10": 0.0, "HSE06+rVV10": 0.0, "rev-vdW-DF2": 0.0, "RPBE": 0.0}, "highest_filled_and_lowest_empty_level_from_the_upper_vacuum_eV": {"r²SCAN+rVV10": [-5.37, -4.03], "HSE06+rVV10": [-5.6, -3.85]}, "about": "This is the lowest form that was found from starts near the plain cut. One whose atoms have hopped to other sites could be lower.", "largest_move_as_the_opening_relaxed_A": 0.21}, "free_atom_moment_muB": {"r²SCAN+rVV10": 0.0, "HSE06+rVV10": 0.0, "rev-vdW-DF2": 0.0, "RPBE": 0.0}, "energies": {"barrier_from_above_eV": {"r²SCAN+rVV10": 5.25, "HSE06+rVV10": 5.39, "rev-vdW-DF2": 5.2, "RPBE": 5.18}, "barrier_from_below_eV": {"r²SCAN+rVV10": 5.06, "HSE06+rVV10": 4.96, "rev-vdW-DF2": 5.52, "RPBE": 5.89}, "binding_energy_eV": {"r²SCAN+rVV10": 0.41, "HSE06+rVV10": 0.67, "rev-vdW-DF2": -0.17, "RPBE": -0.86}, "top_over_the_free_atom_eV": {"r²SCAN+rVV10": 4.84, "HSE06+rVV10": 4.73, "rev-vdW-DF2": 5.36, "RPBE": 6.04}, "deepest_minimum_over_the_solid_metal_eV": {"r²SCAN+rVV10": 0.92}, "top_over_the_solid_metal_eV": {"r²SCAN+rVV10": 6.16}, "deepest_minimum_over_an_adatom_on_the_perfect_sheet_eV": {"r²SCAN+rVV10": -0.19, "HSE06+rVV10": -0.42, "rev-vdW-DF2": 0.33, "RPBE": 0.71}, "top_over_an_adatom_on_the_perfect_sheet_eV": {"r²SCAN+rVV10": 5.06, "HSE06+rVV10": 4.97, "rev-vdW-DF2": 5.52, "RPBE": 5.89}}, "agreement": {"barrier_from_above": "The 4 functionals span 0.21 eV (4% of r²SCAN+rVV10's value), and agree on the sign.", "binding_energy": "The 4 functionals span 1.53 eV (373% of r²SCAN+rVV10's value), and differ in sign.", "top_over_the_free_atom": "The 4 functionals span 1.31 eV (27% of r²SCAN+rVV10's value), and agree on the sign."}, "rates": {"about": "log₁₀ of the passages a second of an atom at the upper landing, by Arrhenius's law with an assumed, and not calculated, attempt frequency of 10¹³ per second. It leaves out getting away on the far side, and the atom's leaving by easier ways.", "at_100_C": {"r²SCAN+rVV10": -57.9, "HSE06+rVV10": -59.8, "rev-vdW-DF2": -57.2, "RPBE": -57.0, "spread_in_decades": 2.8}, "at_400_C": {"r²SCAN+rVV10": -26.3, "HSE06+rVV10": -27.4, "rev-vdW-DF2": -25.9, "RPBE": -25.8, "spread_in_decades": 1.6}}, "landing_from_above": {"height_A": 2.0, "nearest_neighbours_A": {"W": [2.82, 2.82, 2.82]}, "guest_hirshfeld_moment_muB": 0.17, "guest_bader_charge_e": 0.38, "largest_move_of_a_sheet_atom_A": 0.22, "cell_moment_muB": {"r²SCAN+rVV10": 2.0, "HSE06+rVV10": 2.0, "rev-vdW-DF2": 2.0, "RPBE": 2.0}, "highest_filled_and_lowest_empty_level_from_the_upper_vacuum_eV": {"r²SCAN+rVV10": [-4.68, -4.02], "HSE06+rVV10": [-4.98, -3.89]}}, "landing_from_below": {"height_A": -4.68, "nearest_neighbours_A": {"Se": [3.54, 3.54, 3.57]}, "guest_hirshfeld_moment_muB": 0.0, "guest_bader_charge_e": 0.06, "largest_move_of_a_sheet_atom_A": 0.02, "cell_moment_muB": {"r²SCAN+rVV10": 0.0, "HSE06+rVV10": 0.0, "rev-vdW-DF2": 0.0, "RPBE": 0.0}, "highest_filled_and_lowest_empty_level_from_the_upper_vacuum_eV": {"r²SCAN+rVV10": [-5.37, -4.03], "HSE06+rVV10": [-5.6, -3.86]}}, "top_of_the_path": {"height_A": -2.0, "nearest_neighbours_A": {"Se": [2.37, 2.63, 2.63], "W": [2.71]}, "guest_hirshfeld_moment_muB": 0.09, "guest_bader_charge_e": 0.56, "sheet_bonds_opened": ["Se–W from 2.50 to 4.76 Å"], "sheet_bonds_made": ["Se–W from 4.31 to 3.00 Å", "Se–W from 4.24 to 2.70 Å"], "largest_move_of_a_sheet_atom_A": 1.46, "cell_moment_muB": {"r²SCAN+rVV10": 2.0, "HSE06+rVV10": 2.0, "rev-vdW-DF2": 2.0, "RPBE": 2.0}, "highest_filled_and_lowest_empty_level_from_the_upper_vacuum_eV": {"r²SCAN+rVV10": [-4.78, -4.32], "HSE06+rVV10": [-5.04, -4.23]}, "energy_of_bending_the_sheet_alone_eV": 5.84}, "path": {"about": "From above to below, in r²SCAN+rVV10, without the finer mesh. Energies count from the landing from above, and the images' include the smearing's entropy.", "steps": [{"minimum_eV": 0.0, "height_A": 2.0, "nearest_neighbours_A": {"W": [2.82, 2.82, 2.82]}}, {"hop": "climbed", "top_eV": 5.2, "images_height_A": [2.0, 1.65, 0.96, -2.0, -3.78, -4.15, -4.14, -4.29, -4.68], "images_eV": [0.0, 2.39, 3.18, 5.21, 4.23, 2.85, 2.94, 0.47, 0.21], "images_cell_moment_muB": [2.0, 0.0, 0.0, 0.0, 2.0, 0.0, 0.0, 0.0, 0.0], "its_dips_relaxed": [{"minimum_eV": 2.77, "height_A": -4.58, "nearest_neighbours_A": {"Se": [3.36, 3.53, 3.54]}}]}, {"minimum_eV": 0.21, "height_A": -4.68, "nearest_neighbours_A": {"Se": [3.54, 3.54, 3.57]}}], "crosses_this_far_from_the_axis_A": 0.8, "higher_paths_tops_eV": [5.5]}, "structures": {"about": "Cartesian positions in Å, from r²SCAN+rVV10, of the guest and of 24 of the sheet's atoms about its way.", "cell": [[14.846, 8.572, 0.0], [-14.846, 8.572, 0.0], [0.0, 0.0, 17.0]], "empty": ["W 3.27 -1.89 -0.04", "W 1.53 0.88 -0.10", "Se 3.18 0.00 1.62", "Se 3.28 0.02 -1.70", "W 4.92 0.96 0.00", "W -1.53 0.88 -0.10", "Se 0.00 0.00 -1.87", "Se -1.59 2.75 1.62", "Se -1.66 2.83 -1.70", "W 0.00 3.77 -0.04", "Se 1.59 2.75 1.62", "Se 1.66 2.83 -1.70", "W 3.29 3.78 0.00", "Se 4.93 2.85 1.68", "Se 4.95 2.86 -1.65", "W -3.27 -1.89 -0.04", "Se -1.59 -2.75 1.62", "Se -1.62 -2.85 -1.70", "W 1.63 -4.74 0.00", "W 0.00 -1.77 -0.10", "Se 1.59 -2.75 1.62", "Se 1.62 -2.85 -1.70", "Se -3.18 0.00 1.62", "Se -3.28 0.02 -1.70"], "landing_from_above": ["Cd 0.00 0.00 1.98", "W 3.28 -1.89 -0.01", "W 1.69 0.97 -0.06", "Se 3.27 0.00 1.66", "Se 3.32 0.00 -1.70", "W 4.95 0.95 0.00", "W -1.69 0.97 -0.06", "Se 0.00 0.00 -1.66", "Se -1.63 2.84 1.66", "Se -1.66 2.88 -1.70", "W 0.00 3.79 -0.01", "Se 1.63 2.84 1.66", "Se 1.66 2.88 -1.70", "W 3.29 3.81 0.00", "Se 4.95 2.86 1.67", "Se 4.95 2.86 -1.66", "W -3.28 -1.89 -0.01", "Se -1.64 -2.83 1.66", "Se -1.66 -2.87 -1.70", "W 1.65 -4.76 0.00", "W 0.00 -1.95 -0.06", "Se 1.64 -2.83 1.66", "Se 1.66 -2.87 -1.70", "Se -3.27 0.00 1.66", "Se -3.32 0.00 -1.70"], "landing_from_below": ["Cd 1.83 1.06 -4.76", "W 3.26 -1.89 -0.04", "W 1.54 0.89 -0.12", "Se 3.17 0.01 1.61", "Se 3.29 0.02 -1.71", "W 4.92 0.96 0.00", "W -1.53 0.89 -0.10", "Se -0.01 0.00 -1.88", "Se -1.59 2.75 1.62", "Se -1.66 2.83 -1.70", "W 0.00 3.77 -0.04", "Se 1.59 2.74 1.61", "Se 1.66 2.84 -1.71", "W 3.29 3.78 0.00", "Se 4.93 2.85 1.68", "Se 4.95 2.86 -1.65", "W -3.26 -1.88 -0.04", "Se -1.58 -2.75 1.62", "Se -1.62 -2.85 -1.70", "W 1.63 -4.74 0.01", "W 0.00 -1.77 -0.10", "Se 1.59 -2.75 1.62", "Se 1.62 -2.86 -1.70", "Se -3.18 0.00 1.62", "Se -3.28 0.02 -1.70"], "top_of_the_path": ["Cd 1.28 0.74 -2.23", "W 3.34 -1.97 -0.08", "W 2.80 1.62 -0.17", "Se 3.33 -0.07 1.59", "Se 3.70 -0.21 -1.85", "W 5.22 0.73 0.05", "W -1.70 0.68 -0.36", "Se -0.75 -0.44 -2.58", "Se -1.53 2.54 1.45", "Se -1.66 2.82 -1.77", "W -0.04 3.88 -0.08", "Se 1.61 2.92 1.59", "Se 1.67 3.31 -1.85", "W 3.24 4.15 0.05", "Se 4.87 2.81 1.65", "Se 4.82 2.78 -1.54", "W -3.40 -1.96 -0.14", "Se -1.66 -2.73 1.51", "Se -1.83 -3.06 -1.81", "W 1.60 -4.69 -0.02", "W -0.26 -1.81 -0.36", "Se 1.44 -2.60 1.45", "Se 1.62 -2.85 -1.77", "Se -3.20 -0.07 1.51", "Se -3.57 -0.05 -1.81"]}, "run_times": ["relaxation with r²SCAN+rVV10 in our DFT code (3 atoms): 8 s on 8 vCPUs (AMD EPYC).", "starting structures, relaxed by the learned potential PET-MAD-S 1.6 (80 atoms): 46 s on 4 vCPUs (AMD EPYC).", "r²SCAN+rVV10 relaxations in our DFT code, with searches for lower electronic states, 22 runs (80 to 81 atoms): 137 to 1,142 s each on 16 vCPUs (AMD EPYC, Intel Xeon).", "a search for resting places and paths, by the learned potential PET-MAD-S 1.6 (81 atoms): 745 s on 8 vCPUs (AMD EPYC).", "r²SCAN+rVV10 climbing elastic band in our DFT code, with a search for lower electronic states at its top, 2 runs (81 atoms): 2,651 to 5,509 s each on 16 vCPUs (AMD EPYC, Intel Xeon).", "single points in our DFT code, with searches for lower electronic states, by r²SCAN+rVV10, rev-vdW-DF2, RPBE, 6 runs (1 to 81 atoms): 18 to 1,044 s each on 16 vCPUs (AMD EPYC, Intel Xeon 6975P-C).", "HSE06+rVV10 single point in our DFT code, started from r²SCAN+rVV10's, with searches for lower electronic states, 4 runs (80 to 81 atoms): 40 to 48 s each on one H100.", "single points in our DFT code, with searches for lower electronic states, by r²SCAN+rVV10 (80 atoms): 502 s on 16 vCPUs (AMD EPYC).", "HSE06+rVV10 single point in our DFT code, started from r²SCAN+rVV10's, with searches for lower electronic states (1 atoms): 13 s on one H200.", "r²SCAN+rVV10 relaxation of the solid metal in our DFT code (2 atoms): 8 s on 8 vCPUs (AMD EPYC)."]}